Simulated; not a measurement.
{"formula": "Hf2Rh6B", "space_group": "Fm-3m", "property": "relaxed structure and formation energy", "method": {"name": "r²SCAN", "program": "dft", "known_error": "On alloys and other crystals with few anions or none in our tests, it missed measured formation enthalpies by 0.05 eV per atom and volumes by 1.5% on average. Its competing phases and elements may have used any of our builds. Put on one zero, their energies agreed within 0.13 meV per atom in nine of ten, but about one magnetic run in fifty ended in another state."}, "notes": ["A learned potential took the relaxation's first steps, and DFT finished it. No distortion of lower symmetry was looked for, except any that an order of spins or orbitals brings, so the crystal may be unstable against one.", "The values with spin–orbit coupling rest on a further run, with no atom moved. All the others leave it out.", "The hull is built from a list of measured and predicted phases of these elements, in the same method. Most of those were relaxed by a learned potential and then loosely by DFT, which in a few left the potential's cell as it was.", "In our tests the cohesive energies of 22 transition metals missed by 0.4 eV per atom on average, and a compound carries its elements' errors in proportion.", "The states at the Fermi level are averaged over about 0.1 eV.", "The formation energy is relative to hcp Hf, fcc Rh and α-rhombohedral B."], "structure": {"cell": {"a": 7.987}, "sites": [["Hf", "8c", 0.25, 0.25, 0.25], ["Rh", "24e", 0.2569, 0, 0], ["B", "4a", 0, 0, 0]], "relaxed_in": "r²SCAN", "before_relaxation": {"source": "a calculated one, made by putting other elements into a structure from the Materials Project or the Crystallography Open Database and relaxing it with the learned potential PET-OMat", "space_group": "Fm-3m", "cell": {"a": 8.031}, "sites": [["Hf", "8c", 0.25, 0.25, 0.25], ["Rh", "24e", 0.2574, 0, 0], ["B", "4a", 0, 0, 0]]}}, "values": {"formation_energy_eV_per_atom": -0.913, "energy_above_hull_meV_per_atom": 0, "cohesive_energy_eV_per_atom": 6.64, "band_gap_eV": 0.0, "states_at_fermi_level_per_eV_per_atom": 0.61, "unenhanced_sommerfeld_coefficient_mJ_per_K2_per_mol_of_atoms": 1.44, "density_g_per_cm3": 12.85, "volume_Å3_per_atom": 14.15, "magnetic_order": "none", "formation_energy_with_spin_orbit_eV_per_atom": -0.912, "band_gap_with_spin_orbit_eV": 0.0, "states_at_fermi_level_with_spin_orbit_per_eV_per_atom": 0.61, "dimensions_of_bonding": 3, "is_polar": false, "nearest_neighbours_Å": {"Rh–B": 2.05, "Hf–Rh": 2.82}, "neighbours": {"Hf": "12 Rh at 2.82 Å [cuboctahedron]", "Rh": "1 B at 2.05 Å, 8 Rh (4 at 2.75 and 4 at 2.90 Å) and 4 Hf at 2.82 Å", "B": "6 Rh at 2.05 Å [BRh₆ octahedron]"}, "shortest_distances_of_other_pairs_Å": {"Hf–Hf": 3.99}, "lowest_mixture_of_other_formulas": [{"formula": "HfRh3B", "space_group": "Pm-3m", "share_of_atoms": 0.556, "formation_energy_eV_per_atom": -0.817, "structure_is_from": "the Materials Project"}, {"formula": "HfRh3", "space_group": "Pm-3m", "share_of_atoms": 0.444, "formation_energy_eV_per_atom": -0.779, "structure_is_from": "the Materials Project"}], "energy_above_that_mixture_meV_per_atom": -113}, "notes_on_the_results": {"notes": ["Learned potentials relaxed some other structures of this formula and put them higher, and DFT didn't calculate them. The nearest is in space group P4/mmm, and is estimated to lie about 70 meV per atom higher.", "The relaxed crystal is itself among the listed phases, one built by analogy with a form of Ti₂Rh₆B.", "No lower state came from starting with parallel or opposed spins."]}, "run_times": {"relaxation_and_ground_state": ["The learned potential PET-MAD, first guess at the structure, which DFT may not use (9 atoms): 19 s on 4 vCPUs (AMD EPYC).", "r²SCAN single point, 10 runs (9 atoms): from 6 s (7×7×7 k-mesh, light settings) to 24 s (7×7×7 k-mesh, spin-polarised, light settings) on 4 vCPUs (AMD EPYC), summing to 1.7 min.", "r²SCAN single point, 3 runs (18 atoms, spin-polarised, light settings): from 12 s (256 k-points) to 15 s (216 k-points) on 16 vCPUs (AMD EPYC), summing to 42 s.", "r²SCAN relaxation (9 atoms, 7×7×7 k-mesh, 4 steps): 12 s on 4 vCPUs (AMD EPYC).", "r²SCAN single point with band energies (9 atoms, 7×7×7 k-mesh, bands at 72 k-points): 14 s on 4 vCPUs (AMD EPYC).", "r²SCAN single point with density of states (9 atoms, 5×5×5 k-mesh, 10×10×10 k-mesh for the density of states): 11 s on 4 vCPUs (AMD EPYC).", "r²SCAN+SOC single point with density of states (9 atoms, 5×5×5 k-mesh, 10×10×10 k-mesh for the density of states): 13 s on 16 vCPUs (AMD EPYC).", "Together these used 25 vCPU-minutes."]}}